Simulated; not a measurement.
{"formula": "SrAl2Sb2", "space_group": "R-3m", "property": "lattice thermal conductivity", "of": {"temperature_K": 600}, "method": {"name": "the phonons' Boltzmann equation with three-phonon, four-phonon and isotope scattering but none by electrons, and wave-like tunnelling between branches, on forces from r²SCAN+rVV10", "program": "The DFT code, phono3py 4.13 and FourPhonon 1.3, with our own scripts for the force constants", "known_error": "In our test of r²SCAN near 300 K on 44 crystals that are bonded in three dimensions, it lay typically 13% above single crystals' measured values and 50% above polycrystals', and one in ten was off by a factor of 2. None of those was a metal or a magnet, or held hydrogen."}, "notes": ["The crystal is taken as perfectly ordered, and any mixing of its elements on one kind of site, as in a solid solution, would usually lower the conductivity, and greatly if their masses differ widely.", "The conductivity is a mean over directions, for the perfect lattice as it is at 0 K, whether or not that survives to this temperature.", "The force constants were fitted to the forces in 114 randomly displaced supercells, without the long-range forces of Born charges, for which the crystal's gap in r²SCAN+rVV10 is too narrow.", "The strongest bonds set the cubic forces' share, which says little of a loosely held atom.", "The carriers' medians are weighted by the heat that each mode carries, and that of the free path needn't be the product of the other two. These medians follow whichever modes still carry the heat, so more scattering can raise them.", "Branches are counted from the lowest at each wavevector.", "The phonons' mesh has 2,601 wavevectors, and a listed mode's share of the heat is that of all its equivalent wavevectors together. The modes nearest Γ also stand for the longer waves that the mesh misses, so their shares, and those of the lowest frequencies, depend on the mesh. The four-phonon rates are sampled at random, so the lifetime and share of a mode that is scattered mostly that way can be far off.", "Tunnelling between branches is in the conductivity, and is left out of the shares of the heat and of the medians.", "As calculated, the crystal has no gap, or one of under 0.1 eV. Heat that electrons carry, which is most of a good metal's, is left out, and so is their scattering of phonons.", "The heat capacity and the diffusivity too are the vibrations' alone.", "Wavevectors q are in the reciprocal axes of the conventional cell.", "The values leave out spin–orbit coupling."], "caution": "Some of these results are doubtful; see the notes after them.", "values": {"conductivity_W_per_m_K": 4.6, "conductivity_by_axis_W_per_m_K": {"a": 4.8, "b": 4.8, "c": 4.0}, "isotopically_pure_conductivity_W_per_m_K": 4.6, "conductivity_in_100_nm_grains_W_per_m_K": 3.5, "conductivity_by_axis_within_one_100_nm_grain_W_per_m_K": {"a": 3.8, "b": 3.8, "c": 3.1}, "frequency_below_which_heat_is_carried_in_100_nm_grains_cm-1": {"50%": 69, "90%": 108}, "percent_of_heat_by_the_lowest_three_branches_in_100_nm_grains": 58, "lattice_thermal_diffusivity_mm2_per_s": 3.3, "isochoric_heat_capacity_MJ_per_m3_K": 1.37, "heat_carriers": {"median_free_path_nm": 19, "median_speed_km_per_s": 2.2, "median_lifetime_ps": 8.0, "percent_of_heat_capacity_that_carries_half_the_heat": 4.5}, "frequency_below_which_heat_is_carried_cm-1": {"50%": 63, "90%": 103}, "percent_of_heat_by_frequency_cm-1": {"0 to 20": 7, "20 to 40": 17, "40 to 60": 22, "60 to 80": 20, "80 to 100": 21, "100 to 120": 8, "over 120": 5}, "percent_of_heat_by_branch": {"1": 20, "2": 23, "3": 21, "4": 9, "5": 13, "6": 7, "7 to 15": 6}, "modes_that_carry_the_most_heat": [{"branch": 3, "at": "q = (1/17, 0, 0)", "equivalent_wavevectors": 6, "frequency_cm-1": 25, "speed_km_per_s": 4.9, "lifetime_ps": 23, "percent_of_heat": 1.6}, {"branch": 1, "at": "q = (1/17, 0, 1/3)", "equivalent_wavevectors": 6, "frequency_cm-1": 14, "speed_km_per_s": 2.2, "lifetime_ps": 140, "percent_of_heat": 1.5}, {"branch": 3, "at": "q = (0, 1/17, 1/3)", "equivalent_wavevectors": 6, "frequency_cm-1": 28, "speed_km_per_s": 4.1, "lifetime_ps": 36, "percent_of_heat": 1.4}, {"branch": 2, "at": "q = (1/17, 0, 0)", "equivalent_wavevectors": 6, "frequency_cm-1": 15, "speed_km_per_s": 3.0, "lifetime_ps": 43, "percent_of_heat": 1.1}, {"branch": 3, "at": "q = (1/17, 1/17, 1/3)", "equivalent_wavevectors": 12, "frequency_cm-1": 47, "speed_km_per_s": 4.7, "lifetime_ps": 13, "percent_of_heat": 1.0}, {"branch": 2, "at": "q = (1/17, 0, 1/3)", "equivalent_wavevectors": 6, "frequency_cm-1": 14, "speed_km_per_s": 2.2, "lifetime_ps": 87, "percent_of_heat": 1.0}, {"branch": 1, "at": "q = (1/17, 0, 0)", "equivalent_wavevectors": 6, "frequency_cm-1": 13, "speed_km_per_s": 2.8, "lifetime_ps": 46, "percent_of_heat": 1.0}, {"branch": 3, "at": "q = (1/17, 0, 1/3)", "equivalent_wavevectors": 6, "frequency_cm-1": 33, "speed_km_per_s": 5.0, "lifetime_ps": 16, "percent_of_heat": 0.9}], "heat_capacity_weighted_anharmonic_linewidth_percent_of_frequency": 1.8, "cubic_forces_at_classical_thermal_displacements_percent_of_harmonic": 28, "four_phonon_percent_of_heat_carrying_phonons_scattering": 22, "tunnelling_percent_of_conductivity": 3}, "structure": {"cell": {"a": 4.362, "c": 27.109}, "sites": [["Sr", "3a", 0, 0, 0], ["Al", "6c", 0, 0, 0.4531], ["Sb", "6c", 0, 0, 0.2523]], "relaxed_in": "r²SCAN+rVV10", "starting_structure": "a calculated one from the Alexandria database"}, "ground_state": {"method": "r²SCAN+rVV10", "program": "dft", "energy_above_hull_meV_per_atom": 36, "magnetic_order": "none"}, "notes_on_the_results": {"notes": ["The conductivity would be 33% higher without four-phonon scattering, and unchanged in the relaxation-time approximation.", "Our own correction for the longest sound waves, which phono3py's mesh samples poorly, gives 5% of the conductivity.", "The grains' walls are taken to scatter every phonon. The conductivity in grains includes 0.13 W/(m K) of tunnelling, which was calculated again with the walls' scattering added to the modes' widths. The values by axis within one grain include tunnelling.", "By the fitted force constants, the lowest optical mode at Γ is 69 cm⁻¹, moving the atoms mostly perpendicular to c, with 81% of its kinetic energy on Sb and 19% on Al; and the lowest mode of the waves that double the cell, at q = (0, 0, 3/2), is 40 cm⁻¹, moving the atoms mostly perpendicular to c, with 58% of its kinetic energy on Sb, 30% on Sr and 11% on Al. Under 40 cm⁻¹ the fit can be off by tens of cm⁻¹, and can hide a weak instability. A mode can be low because its atoms are heavy, so these shares needn't show which atom is held most loosely.", "A separate calculation of its harmonic spectrum, by frozen waves, found no imaginary mode at its own wavevectors.", "The remaining notes are on the crystal's structure and ground state.", "In r²SCAN+rVV10, a gap as narrow as this crystal's is often half the real one, or less."]}, "run_times": {"this_property": ["Drawing of randomly displaced supercells: 1 s on 4 vCPUs (AMD EPYC).", "r²SCAN+rVV10 single point, 118 runs: from 6 s (20 atoms, 3×3×3 k-mesh) to 39 s (30 atoms, 36 k-points) on 16 vCPUs (AMD EPYC), summing to 31 min.", "phono3py and FourPhonon, phonon Boltzmann transport with three-phonon scattering and randomly sampled four-phonon processes, after a fit of force constants to given forces (5 atoms, 2,601 three-phonon q-points): 3.4 min on 16 vCPUs (AMD EPYC).", "Together these used 9.1 vCPU-hours."]}}